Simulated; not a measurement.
{"formula": "BaSnO3", "space_group": "Pm-3m", "property": "surface energy and band edges", "of": {"face": "(1 0 0)", "terminations": ["BaO, with SnO2 at 2.07 Å beneath it as cut", "SnO2, with BaO at 2.07 Å beneath it as cut"]}, "method": {"name": "r²SCAN on a slab, with HSE06 for the band edges that are marked so", "program": "dft", "known_error": "In our tests on ten faces, ionisation energies were on average 0.4 eV off in HSE06 and 0.8 in r²SCAN, and up to 1.1 and 1.7 too low (MgO), and seven faces' affinities 0.3 and 0.4 eV off on average, and up to 0.9 and 1.2; the surface energy is untested."}, "notes": ["The band edges are the crystal's own, and leave out the face's states in the gap, which either side may hold.", "The cut breaks 23.4 Ba–O (2.92 Å) and 5.9 Sn–O (2.07 Å) bonds per nm², for the two new faces together.", "The slab's two sides differ, so its energy and stress are their means, and any pair of numbers is in the order of the terminations.", "The slab is bare and stoichiometric. A learned potential (PET-OMat) chose its cut and starting positions, from which r²SCAN relaxed it, with its middle held. A reconstruction may have been missed.", "The values leave out spin–orbit coupling.", "The remaining notes are on the crystal's structure and ground state.", "The gap of an oxide of Zn, Cd, In or tetravalent Sn in r²SCAN is often half the real one."], "values": {"mean_surface_energy_J_per_m2": 1.21, "ionisation_energy_eV": [3.99, 6.01], "electron_affinity_eV": [2.43, 4.44], "ionisation_energy_hse06_eV": [4.75, 6.59], "electron_affinity_hse06_eV": [2.24, 4.08], "filled_surface_states_above_valence_top_eV": 0.31, "empty_surface_states_below_conduction_bottom_eV": 0.7, "mean_tensile_surface_stress_averaged_over_directions_N_per_m": 2.2, "outer_atoms_move_out_from_slab_middle_A": [{"Ba": -0.14, "O": -0.01}, {"Sn": -0.04, "O": -0.03}]}, "measured": ["Measured on BaSnO3 (Pm-3m): electron affinity 3.91 eV.", "Measured on BaSnO3 (Pm-3m): ionisation energy 7.01 eV."], "structure": {"cell": {"a": 4.131}, "sites": [["Ba", "1a", 0, 0, 0], ["Sn", "1b", 0.5, 0.5, 0.5], ["O", "3c", 0, 0.5, 0.5]], "relaxed_in": "r²SCAN", "starting_structure": "a measured one from the Crystallography Open Database", "slab": {"atoms": 30, "thickness_A": 24.8, "surface_cell": {"a": 4.13, "b": 4.13, "gamma": 90.0}}}, "ground_state": {"method": "r²SCAN", "program": "dft", "energy_above_hull_meV_per_atom": 0, "magnetic_order": "none"}, "run_times": {"this_property": ["The learned potential PET-OMat, first guess at the structure, which DFT may not use (5 atoms): 9 s on 4 vCPUs (Intel Xeon).", "The learned potential PET-OMat, screening and relaxations of candidate slabs, 3 runs (at most 128 atoms): from 53 s (1 face) to 3.0 min (7 faces) on 16 vCPUs (AMD EPYC), summing to 5.3 min.", "r²SCAN single point, 9 runs: from 2 s (5 atoms, 150 k-points) to 49 s (50 atoms, 6 k-points, cell with vacuum) on 4 vCPUs (AMD EPYC), summing to 3.2 min.", "r²SCAN single point, 5 runs (cell with vacuum): from 19 s (50 atoms, 12 k-points) to 2.2 min (90 atoms, 9 k-points) on 16 vCPUs, summing to 4.2 min.", "r²SCAN relaxation in a fixed cell (20 atoms, 16 k-points, cell with vacuum, 5 steps): 59 s on 4 vCPUs (AMD EPYC).", "r²SCAN relaxation in a fixed cell, 5 runs (cell with vacuum): from 45 s (30 atoms, 36 k-points, 5 steps) to 7.2 min (90 atoms, 4 k-points, 9 steps) on 16 vCPUs (AMD EPYC), summing to 16 min.", "r²SCAN single point with band energies, 3 runs (cell with vacuum): from 30 s (30 atoms, 49 k-points, bands at 23 k-points) to 4.9 min (90 atoms, 9 k-points, bands at 14 k-points) on 16 vCPUs (AMD EPYC), summing to 6.9 min.", "r²SCAN single point with band energies, 2 runs (5 atoms, bands at 1 k-point): 1 s (5×5×5 k-mesh) and 3 s (128 k-points) on 4 vCPUs (AMD EPYC).", "HSE06 single point, 4 runs: from 4 s (5 atoms, 128 k-points) to 2.4 h (60 atoms, 4 k-points, cell with vacuum) on 16 vCPUs, summing to 2.6 h.", "Together these used 50 vCPU-hours.", "These runs were for 3 cuts of its faces together."]}}